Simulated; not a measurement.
{"formula": "LaTa2O5N", "space_group": "P2_1", "property": "refractive index and optical absorption", "method": {"name": "r²SCAN by independent particles, moved to HSE06's gap, without excitons, local fields, phonons or spin–orbit coupling", "program": "dft", "known_error": "In our tests on 54 crystals with direct gaps over 1.2 eV, it missed the refractive index measured below the gap by 3% on average, while Abbe numbers were about a quarter too high, and absorption near the edge was often only half the measured."}, "notes": ["r²SCAN misplaces the f levels of La, so the transitions from or to them are unreliable.", "The onsets share the error of HSE06's gap. In our tests on 25 oxides of early transition metals to which it gave 2 to 4 eV, HSE06 missed the measured gap, mostly an edge of absorption, by 0.4 eV on average, and was usually too wide.", "The remaining notes are on the crystal's structure and ground state.", "The gap in r²SCAN is typically 20 to 30% too narrow, by our tests."], "structure": {"cell": {"a": 5.508, "b": 11.182, "c": 7.665, "beta": 90.1}, "sites": [["La", "2a", 0.2038, 0, -0.0008], ["La", "2a", 0.2912, 0.9258, 0.5009], ["Ta", "2a", 0.2072, 0.3189, 0.2525], ["Ta", "2a", 0.2222, 0.3249, 0.747], ["Ta", "2a", 0.2864, 0.6178, 0.7436], ["Ta", "2a", 0.2912, 0.61, 0.253], ["O", "2a", 0.0248, 0.496, 0.2853], ["O", "2a", 0.0307, 0.4921, 0.7165], ["O", "2a", 0.1059, 0.3474, 0.9994], ["O", "2a", 0.1199, 0.7556, 0.2987], ["O", "2a", 0.2089, 0.6099, 0.0012], ["O", "2a", 0.3789, 0.1739, 0.1916], ["O", "2a", 0.3818, 0.1762, 0.809], ["O", "2a", 0.3998, 0.5907, 0.4989], ["O", "2a", 0.4749, 0.4468, 0.2139], ["O", "2a", 0.4885, 0.4375, 0.788], ["N", "2a", 0.1245, 0.7603, 0.6997], ["N", "2a", 0.2979, 0.3216, 0.5008]], "relaxed_in": "r²SCAN", "starting_structure": "a calculated one from the Materials Project"}, "values": {"refractive_index_at_long_wavelengths": 2.28, "electronic_permittivity": 5.18, "refractive_index_at_589_nm": 2.36, "refractive_index_at_589_nm_by_polarisation": {"along b": 2.27, "at 3° from a": 2.31, "nearly perpendicular to the ab plane": 2.49}, "birefringence_at_long_wavelengths": 0.173, "birefringence_at_589_nm": 0.217, "abbe_number": 21, "onset_of_direct_absorption_at_1_per_μm_eV": 3.84, "onset_above_band_gap_eV": 0.19, "onset_of_direct_absorption_at_10_per_μm_eV": 4.18, "direct_absorption_at_589_nm_per_μm": 0, "efficiency_of_an_ideal_solar_cell_0.5_μm_thick_by_direct_absorption_percent": 0.2}, "ground_state": {"method": "r²SCAN", "program": "dft", "energy_above_hull_meV_per_atom": 26, "magnetic_order": "none"}, "notes_on_the_results": {"notes": ["Every transition is moved up by 0.83 eV, which makes the least direct gap 3.78 eV, as in HSE06. The band gap in HSE06 is 3.66 eV, and without phonons nothing is absorbed between the two.", "The transition across r²SCAN's least direct gap, at Γ, is weak: its Kane energy 2|p|²/m is 0.14 eV, as a mean over polarisations. The first transition at that point whose mean Kane energy is 1 eV or more lies 0.53 eV higher.", "Some polarisation reaches 1 per μm at 3.80 eV, and at 4.02 eV all of them do, a spread of 0.22 eV. The first polarisation lies along b and the last at 24° from a, 90° apart.", "Up to 11 eV, the mean ε₂, smoothed by 0.1 eV, has peaks of 4.3 at 5.1 eV and 6.5 at 6.8 eV."]}, "run_times": {"this_property": ["HSE06 single point with band energies (36 atoms, 24 k-points, bands at 5 k-points): 66 s on 16 vCPUs (AMD EPYC).", "r²SCAN single point with independent-particle optics (36 atoms, 36 k-points, 18-point k-mesh for the optics, 335 bands, k·p interpolation between the k-points): 86 s on 16 vCPUs (AMD EPYC).", "r²SCAN single point with independent-particle optics (36 atoms, 36 k-points, 1 k-point for the optics, 143 empty bands): 40 s on 16 vCPUs (AMD EPYC).", "Together these used 51 vCPU-minutes."]}}